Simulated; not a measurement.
{"formula": "CsLiCrTe3", "space_group": "P2_1/m", "property": "magnetic ground state among collinear orders", "method": {"name": "r²SCAN+rVV10", "program": "dft", "known_error": "On metals of V to Ni other than oxides and halides in our tests, it told rightly whether a magnet has a net moment or is an antiferromagnet in 82 of 96, made strong magnets' net moments 14% too large on average, and gave moments to 13 of 22 that have no magnetic order. Its competing phases and elements may have used any of our builds. Put on one zero, their energies agreed within 0.13 meV per atom in nine of ten, but about one magnetic run in fifty ended in another state."}, "notes": ["The moments are spins alone, and a site's is that within a sphere whose radius is about 0.4 of its atom's shortest bond.", "A label such as Te1 counts that element's sites, in the structure's order.", "The values with spin–orbit coupling rest on a further run, with no atom moved and the spins started along c. All the others leave it out.", "The polarisation is averaged over about 0.1 eV.", "Moments that are too large can reverse the polarisation's sign, as they do in iron.", "In our tests, without rVV10, r²SCAN made most magnetic metals' net moments too large, a few by over half. A weak moment can be several times too large, and even a large one may not be real."], "caution": "Some of these results are doubtful; see the notes after them.", "structure": {"cell": {"a": 9.39, "b": 4.047, "c": 10.746, "beta": 113.93}, "sites": [["Cs", "2e", 0.0301, 0.25, 0.2794], ["Li", "2e", 0.5345, 0.25, 0.609], ["Cr", "2e", 0.4769, 0.25, 0.1506], ["Te", "2e", 0.3386, 0.25, 0.8731], ["Te", "2e", 0.6738, 0.25, 0.4215], ["Te", "2e", 0.7323, 0.25, 0.872]], "relaxed_in": "r²SCAN+rVV10", "starting_structure": "a calculated one from the Alexandria database"}, "values": {"magnetic_order": "ferromagnetic", "kind_of_order_is_decided_in_this_method": false, "net_moment_μB_per_formula_unit": 2.74, "magnetisation_T": 0.17, "site_moments_μB": {"Cr": 3.08, "Te1": -0.17, "Te2": -0.09, "Te3": -0.1}, "spin_polarisation_at_fermi_level_percent": 33, "with_spin_orbit": {"sizes_of_spin_moments_μB": {"Cr": 3.08, "Te": 0.14}, "net_spin_moment_μB_per_formula_unit": 2.59}, "without_it_on_the_same_k_points": {"sizes_of_spin_moments_μB": {"Cr": 3.07, "Te": 0.14}, "net_spin_moment_μB_per_formula_unit": 2.57}, "list_of_orders": [{"order": "parallel spins", "energy_meV_per_magnetic_atom": 0}, {"order": "spins opposed in none of the Cr–Cr pairs at 3.99 Å, none at 7.62 Å and all at 8.44 Å", "energy_meV_per_magnetic_atom": 0.1}, {"order": "spins opposed in none of the Cr–Cr pairs at 3.99 Å, all at 7.62 Å and none at 8.44 Å", "energy_meV_per_magnetic_atom": 5.8}, {"order": "spins opposed in none of the Cr–Cr pairs at 3.99 Å, all at 7.62 Å and all at 8.44 Å", "energy_meV_per_magnetic_atom": 5.8}, {"order": "spins opposed in all of the Cr–Cr pairs at 3.99 Å, none at 7.62 Å and none at 8.44 Å", "energy_meV_per_magnetic_atom": 27}]}, "ground_state": {"method": "r²SCAN+rVV10", "program": "dft", "energy_above_hull_meV_per_atom": 70}, "notes_on_the_results": {"notes": ["By their coarse meshes of k-points, the list's energies can be several meV off.", "The magnetic order is undecided, since the lowest states are too close to rank with confidence. One of them has opposed spins and no net moment, and the values are for another.", "This is the lowest state found from ten collinear starts. The list's distances and energies, per Cr, are from rougher runs with fewer k-points, on the structure relaxed from parallel spins. With the full k-points, and relaxed only where that promised a gain, the best other state lies 0.5 meV per Cr higher. The list leaves out further states, from +27 up."]}}